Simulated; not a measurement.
{"formula": "Ca2Sb2O7", "space_group": "Imma", "property": "Bader charges", "method": {"name": "r²SCAN, with Bader's analysis of the density", "program": "our DFT code", "known_error": "In our tests on over 100 crystals, our DFT code's and VASP's mean charges of an element differed by 0.01 e in the median, and by about 0.3 e at most, in perchlorates, where our DFT code's match a calculation with all the electrons."}, "notes": ["Sites are numbered by element in the order of the structure's list, and are given only where an element's atoms differ by 0.05 e or more.", "A Bader charge is not an oxidation state: in a salt it's usually smaller, and in an alloy it also counts how the atoms share the space.", "Our own script averages the atoms' charges, and gives any maximum of the density on a bond between two like atoms of a non-metal or metalloid to those atoms.", "The values leave out spin–orbit coupling.", "The remaining notes are on the crystal's structure and ground state.", "The gap in r²SCAN is typically 20 to 30% too narrow, by our tests."], "caution": "The crystal's structure or ground state is in some doubt; see the notes after the results.", "values": {"mean_charges_e": {"Ca": 1.63, "Sb": 3.11, "O": -1.36}, "charges_of_unlike_sites_e": {"Sb1": 3.08, "Sb2": 3.14}, "mean_basin_volumes_Å3": {"Ca": 12.1, "Sb": 8.9, "O": 14.0}}, "structure": {"cell": {"a": 7.315, "b": 10.228, "c": 7.479}, "sites": [["Ca", "4a", 0, 0, 0], ["Ca", "4c", 0.25, 0.25, 0.25], ["Sb", "4b", 0, 0, 0.5], ["Sb", "4d", 0.25, 0.25, 0.75], ["O", "4e", 0, 0.25, 0.8472], ["O", "8h", 0, 0.0938, 0.2713], ["O", "16j", 0.2086, 0.1182, 0.5634]], "relaxed_in": "r²SCAN", "starting_structure": "a calculated one from the Materials Project"}, "ground_state": {"method": "r²SCAN", "program": "our DFT code", "energy_above_hull_meV_per_atom": 0, "magnetic_order": "none"}, "notes_on_the_results": {"notes": ["The remaining notes are on the crystal's structure and ground state.", "Only estimates put some other structures of this formula higher, so one may still be lower. They rest partly on a stored DFT result in our DFT code's r²SCAN+rVV10, shifted by a fit to the scale of our DFT code's r²SCAN, and partly on structures that a learned potential relaxed, and DFT didn't."]}, "run_times": {"this_property": ["Our DFT code, r²SCAN single point with Bader charges (22 atoms, 5×5×5 k-mesh): 17 s on 4 vCPUs (AMD EPYC)."]}}